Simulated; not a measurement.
{"formula": "YPdZnIn", "space_group": "F-43m", "property": "relaxed structure and formation energy", "method": {"name": "r²SCAN", "program": "dft", "known_error": "On alloys and other crystals with few anions or none in our tests, it missed measured formation enthalpies by 0.05 eV per atom and volumes by 1.5% on average. Its competing phases and elements may have used any of our builds. Put on one zero, their energies agreed within 0.13 meV per atom in nine of ten, but about one magnetic run in fifty ended in another state."}, "notes": ["A learned potential took the relaxation's first steps, and DFT finished it. No distortion of lower symmetry was looked for, except any that an order of spins or orbitals brings, so the crystal may be unstable against one.", "The hull is built from a list of measured and predicted phases of these elements, in the same method. Most of those were relaxed by a learned potential and then loosely by DFT, which in a few left the potential's cell as it was.", "In our tests the cohesive energies of 22 transition metals missed by 0.4 eV per atom on average, and a compound carries its elements' errors in proportion.", "The states at the Fermi level are averaged over about 0.1 eV.", "Our list of phases has no other structure of this formula, so none was compared."], "values": {"formation_energy_eV_per_atom": -0.643, "energy_above_hull_meV_per_atom": 78, "cohesive_energy_eV_per_atom": 3.67, "band_gap_eV": 0.0, "states_at_fermi_level_per_eV_per_atom": 0.37, "unenhanced_sommerfeld_coefficient_mJ_per_K2_per_mol_of_atoms": 0.87, "density_g_per_cm3": 8.05, "volume_Å3_per_atom": 19.36, "magnetic_order": "none", "dimensions_of_bonding": 3, "is_polar": false, "nearest_neighbours_Å": {"Pd–In": 2.93, "Y–Pd": 2.93, "Y–Zn": 2.93}, "neighbours": {"Y": "4 Pd at 2.93 Å, 4 Zn at 2.93 Å and 6 In at 3.38 Å", "Pd": "4 Y at 2.93 Å, 4 In at 2.93 Å and 6 Zn at 3.38 Å", "Zn": "4 Y at 2.93 Å, 4 In at 2.93 Å and 6 Pd at 3.38 Å", "In": "4 Pd at 2.93 Å, 4 Zn at 2.93 Å and 6 Y at 3.38 Å"}, "lowest_mixture_of_other_formulas": [{"formula": "YPdIn", "space_group": "P-62m", "share_of_atoms": 0.46, "formation_energy_eV_per_atom": -0.903, "structure_is_from": "the Materials Project"}, {"formula": "Y3Zn22", "space_group": "I4_1/amd", "share_of_atoms": 0.202, "formation_energy_eV_per_atom": -0.3, "structure_is_by_analogy": true}, {"formula": "YPdIn2", "space_group": "I4mm", "share_of_atoms": 0.194, "formation_energy_eV_per_atom": -0.771, "structure_is_by_analogy": true}, {"formula": "YPd2Zn3", "space_group": "P6/mmm", "share_of_atoms": 0.145, "formation_energy_eV_per_atom": -0.668, "structure_is_by_analogy": true}], "energy_above_that_mixture_meV_per_atom": 78}, "structure": {"cell": {"a": 6.766}, "sites": [["Y", "4a", 0, 0, 0], ["Pd", "4c", 0.25, 0.25, 0.25], ["Zn", "4d", 0.75, 0.75, 0.75], ["In", "4b", 0.5, 0.5, 0.5]], "relaxed_in": "r²SCAN", "before_relaxation": {"source": "a calculated one from the Alexandria database", "space_group": "F-43m", "cell": {"a": 6.819}, "sites": [["Y", "4a", 0, 0, 0], ["Pd", "4c", 0.25, 0.25, 0.25], ["Zn", "4d", 0.75, 0.75, 0.75], ["In", "4b", 0.5, 0.5, 0.5]]}}, "notes_on_the_results": {"notes": ["The formation energy is relative to hcp Y (ferromagnetic in r²SCAN, unlike the real metal; the moments lower that metal by about 40 meV per Y atom), fcc Pd (ferromagnetic in r²SCAN, unlike the real metal; the moments lower that metal by about 10 meV per Pd atom), hcp Zn and tetragonal In.", "No lower state came from starting with parallel or opposed spins."]}, "run_times": {"relaxation_and_ground_state": ["The learned potential PET-MAD, first guess at the structure, which DFT may not use (4 atoms): 9 s on 4 vCPUs (AMD EPYC).", "r²SCAN single point, 8 runs: from 5 s (4 atoms, 432 k-points, light settings) to 14 s (8 atoms, 256 k-points, spin-polarised, light settings) on 4 vCPUs (AMD EPYC), summing to 66 s.", "r²SCAN relaxation, 2 runs (4 atoms, 4 steps): 9 s (8×8×8 k-mesh) and 17 s (14×14×14 k-mesh) on 4 vCPUs (AMD EPYC).", "r²SCAN single point with band energies (4 atoms, 8×8×8 k-mesh, bands at 108 k-points): 10 s on 4 vCPUs (AMD EPYC).", "Together these used 7.4 vCPU-minutes."]}}